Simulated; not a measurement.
{"material": "amorphous SiO₂/largely crystalline HfO₂ with an oxide layer of Ga", "family": "dipole layers between amorphous silica and largely crystalline hafnia", "design": {"dopant": "Ga", "codopant": null, "share": 50}, "added_cations_1e14_per_cm2": {"Ga": 7.26}, "method": "Learned potentials made this structure. NEP89 quenched the two films, and PET-MAD relaxed them, and then, with every mass set to 25 u, melted the middle of the stack at 5000 K, held it at 3200 K for 4.5 ps, cooled it to 1400 K in 9 ps and then to 100 K, and relaxed it. r²SCAN at 500 eV (PAW, Γ point, dipole correction) then relaxed it for up to 12 steps, towards 0.12 eV/Å. Atoms tagged 0 stayed where the potentials put them, and those tagged 2 moved as one body. The undoped stacks' and crystalline oxides' values were calculated beforehand in the DFT code, with the same PAW files. A threshold shift is the vacuum step of a blank, which is the same stack with a layer of HfO₂, less this stack's.", "check_against_measurements": "This method missed its check: for six elements, differences between mean shifts were 0.32 V off, where 0.25 was allowed and predicting no change gives 0.44. That supports a large change's direction, and not its size. The other quantities are unchecked. No measured shift was compared for Ga.", "limits": "There is no silicon channel, gate metal or fixed charge, and the layer was put at the interface by hand. The potentials have no explicit long-range electrostatics. PET-MAD's energies favour large dipoles more than r²SCAN's do, so it probably exaggerates differences between layers. The slab's free faces can set its gap. The melt's height is fixed by an assumed volume for each oxide, which the added thickness mostly repeats.", "note": "This is one small glass. Its step scatters from glass to glass by 0.6 to 1.2 V, depending on the layer, so only the mean of many is a prediction. A state's shares are as the DFT code divides it among the atoms, and another division would give other shares.", "zero_of_the_shifts": "The blank only adds HfO₂ to HfO₂, which should shift nothing, yet its vacuum step lies 0.26 ± 0.05 V from that of the stack with no layer, for an unknown cause. So the zero of these shifts is unsure by about that much, and those from the blank were mostly more negative than the measured ones.", "threshold_shift_of_all_cells_V": {"mean": 0.137, "standard_error": 0.067, "cells": 128, "mean_from_the_stack_with_no_layer": 0.402}, "r2SCAN": {"vacuum_step_hafnia_less_silica_eV": -1.89, "slab_gap_eV": 3.627, "highest_filled_state_shares": {"Si": 0.0, "O": 0.94, "Hf": 0.06, "Ga": 0.0}, "lowest_empty_state_shares": {"Si": 0.01, "O": 0.53, "Hf": 0.28, "Ga": 0.18}, "threshold_shift_V": 0.106, "largest_force_left_eV_per_angstrom": 0.118, "dopants": {"Ga": {"effective_coordination_number": 3.97, "oxygen_bond_angstrom": 1.869, "share_of_its_oxygens_on_Si": 0.37, "share_of_its_oxygens_on_Hf": 0.67}}, "Si_O_Si_bridges": 41, "oxygens_on_one_Si": 14, "O_O_bonds": 0}, "structure_from_the_learned_potentials": {"cell_angstrom": [10.5, 10.5, 29.0], "elements": "Si Si Si O O Si O Si O O O O O Si O Si O Si O O O Si O O Si O O O O O Si Si Si O Si Si O Si O O O O Si O Si O O O O O Si Si O O O Si Si O O O Si O O Si O O O O O O O O O O Hf O Hf Hf Hf O O Hf O O O O O O Hf Hf O Hf Hf O O Hf Hf O O Hf Hf Hf O O O Hf O Hf O Hf Hf O O O O O Hf O O Hf O O O O O O O O O O Hf O O O O O Hf O O Hf O O O Hf O O Ga O O Ga Ga O Ga Ga Ga Ga O O O O O Ga O O", "tags": "01111111100001010101110111110010001100111110011111000000000100001001011121112222112112211221212212122121211122121112112211112121121122212122222111111111111111111111", "positions_angstrom": [[6.223, 4.49, 6.761], [6.382, 4.29, 9.88], [8.67, 2.51, 10.684], [8.21, 3.081, 15.613], [9.433, 7.278, 12.959], [1.732, 5.718, 10.627], [1.06, 5.023, 9.33], [9.867, 6.496, 14.274], [1.791, 4.7, 11.852], [4.187, 0.811, 6.11], [7.568, 8.087, 6.212], [6.368, 3.982, 8.289], [7.666, 4.291, 6.013], [4.065, 6.88, 11.821], [9.73, 7.758, 7.693], [4.994, 4.045, 12.425], [4.166, 2.169, 8.304], [7.485, 0.451, 12.403], [9.373, 4.705, 7.947], [8.343, 1.565, 9.405], [4.807, 5.618, 12.519], [3.009, 0.3, 11.639], [4.89, 8.663, 6.565], [9.718, 7.476, 15.568], [8.878, 8.471, 12.043], [6.317, 5.851, 10.114], [7.816, 7.809, 11.006], [8.527, 1.682, 12.056], [3.679, 10.112, 8.404], [10.27, 10.38, 7.421], [7.501, 0.184, 9.444], [9.988, 9.17, 8.435], [6.169, 7.696, 7.021], [6.127, 0.39, 8.586], [6.447, 7.434, 10.222], [6.022, 7.921, 16.277], [9.416, 6.224, 5.664], [9.2, 7.764, 6.158], [10.09, 3.211, 10.38], [3.25, 6.332, 10.508], [3.205, 7.381, 13.12], [10.143, 9.211, 11.322], [1.032, 8.674, 10.653], [8.571, 9.499, 9.112], [10.389, 3.931, 8.96], [5.186, 7.894, 11.18], [7.722, 3.796, 10.606], [8.888, 5.176, 14.435], [0.899, 7.088, 10.904], [8.219, 9.623, 12.98], [9.216, 4.729, 6.317], [3.746, 9.859, 6.784], [6.428, 7.874, 8.644], [5.076, 3.48, 6.155], [2.205, 9.547, 6.243], [0.645, 10.102, 6.088], [0.906, 2.618, 6.418], [0.977, 9.071, 9.055], [0.717, 1.18, 5.616], [5.257, 3.613, 10.867], [3.995, 2.358, 6.684], [5.842, 6.102, 6.723], [2.51, 2.918, 6.292], [4.596, 0.791, 9.067], [4.267, 0.71, 10.653], [0.59, 2.769, 8.038], [10.373, 3.712, 5.741], [2.359, 9.355, 11.267], [10.183, 8.895, 5.392], [6.94, 10.47, 10.944], [3.782, 3.048, 12.927], [6.093, 3.811, 13.632], [9.796, 4.673, 21.785], [7.343, 1.223, 17.562], [6.949, 4.698, 15.221], [0.287, 2.749, 13.445], [1.047, 0.538, 22.078], [6.296, 8.446, 23.175], [2.792, 3.199, 23.178], [6.296, 9.92, 21.786], [6.561, 9.645, 18.924], [8.802, 2.926, 17.571], [6.296, 1.947, 21.593], [1.87, 0.848, 19.308], [9.818, 1.318, 18.03], [4.544, 1.903, 23.55], [1.046, 1.908, 23.551], [4.426, 0.8, 19.827], [6.397, 1.464, 19.343], [9.796, 3.201, 23.178], [2.797, 9.923, 21.792], [9.681, 6.121, 19.25], [6.293, 3.198, 23.177], [0.53, 6.354, 17.492], [1.046, 7.156, 23.551], [9.799, 8.45, 23.18], [3.168, 9.916, 15.256], [2.796, 1.95, 21.592], [4.179, 8.511, 19.754], [4.546, 0.536, 22.077], [4.544, 5.784, 22.071], [8.516, 10.118, 18.142], [6.299, 7.196, 21.588], [4.792, 5.948, 19.882], [8.042, 1.903, 23.549], [1.146, 0.953, 17.125], [2.839, 4.928, 15.807], [3.121, 2.568, 19.487], [8.047, 7.153, 23.544], [1.045, 5.789, 22.075], [6.038, 7.928, 19.608], [1.042, 4.35, 23.604], [10.489, 9.666, 17.284], [7.925, 5.367, 17.222], [5.54, 4.205, 16.688], [4.544, 4.344, 23.599], [1.34, 4.52, 17.314], [0.994, 6.191, 20.084], [9.802, 1.952, 21.594], [2.797, 8.448, 23.178], [1.481, 0.458, 15.275], [4.982, 3.181, 19.158], [6.374, 0.96, 13.398], [7.439, 3.322, 19.035], [8.044, 4.345, 23.6], [6.512, 6.689, 15.299], [9.798, 9.922, 21.791], [8.943, 7.872, 18.497], [2.993, 10.375, 17.212], [6.295, 4.67, 21.786], [2.846, 6.74, 19.522], [8.129, 0.598, 19.987], [4.547, 7.151, 23.544], [2.795, 7.2, 21.591], [9.806, 7.202, 21.592], [0.813, 5.814, 14.304], [8.045, 5.785, 22.073], [1.904, 1.44, 11.517], [2.793, 4.672, 21.789], [8.046, 0.534, 22.078], [4.548, 9.593, 23.602], [8.044, 9.594, 23.603], [1.048, 9.598, 23.608], [6.201, 4.857, 18.631], [0.221, 3.111, 16.336], [2.588, 2.647, 17.456], [3.133, 9.898, 18.999], [4.831, 8.812, 15.749], [7.705, 5.924, 19.88], [0.898, 8.117, 16.943], [2.471, 6.5, 14.56], [5.792, 7.077, 17.753], [4.751, 1.605, 13.699], [9.829, 3.478, 14.68], [1.683, 2.997, 12.377], [3.923, 3.352, 16.194], [4.231, 1.721, 15.43], [3.61, 0.15, 13.196], [2.141, 8.097, 15.54], [10.127, 4.236, 18.59], [2.106, 8.241, 18.473], [8.418, 7.172, 16.801], [2.63, 4.672, 18.88], [7.424, 8.756, 16.566]]}, "structure_after_r2SCAN": {"cell_angstrom": [10.5, 10.5, 29.0], "elements": "Si Si Si O O Si O Si O O O O O Si O Si O Si O O O Si O O Si O O O O O Si Si Si O Si Si O Si O O O O Si O Si O O O O O Si Si O O O Si Si O O O Si O O Si O O O O O O O O O O Hf O Hf Hf Hf O O Hf O O O O O O Hf Hf O Hf Hf O O Hf Hf O O Hf Hf Hf O O O Hf O Hf O Hf Hf O O O O O Hf O O Hf O O O O O O O O O O Hf O O O O O Hf O O Hf O O O Hf O O Ga O O Ga Ga O Ga Ga Ga Ga O O O O O Ga O O", "tags": "01111111100001010101110111110010001100111110011111000000000100001001011121112222112112211221212212122121211122121112112211112121121122212122222111111111111111111111", "positions_angstrom": [[6.223, 4.49, 6.761], [6.35, 4.283, 9.869], [8.648, 2.499, 10.695], [8.134, 2.98, 15.39], [9.445, 7.203, 12.84], [1.76, 5.704, 10.573], [1.079, 5.011, 9.286], [9.847, 6.376, 14.128], [1.854, 4.669, 11.781], [4.187, 0.811, 6.11], [7.568, 8.087, 6.212], [6.368, 3.982, 8.289], [7.666, 4.291, 6.013], [4.061, 6.872, 11.776], [9.73, 7.758, 7.693], [4.888, 4.003, 12.32], [4.166, 2.169, 8.304], [7.497, 0.406, 12.402], [9.373, 4.705, 7.947], [8.352, 1.563, 9.406], [4.746, 5.578, 12.494], [3.004, 0.266, 11.562], [4.89, 8.663, 6.565], [9.672, 7.344, 15.426], [8.899, 8.45, 12.004], [6.35, 5.839, 10.131], [7.826, 7.818, 10.969], [8.52, 1.658, 12.068], [3.679, 10.112, 8.404], [10.27, 10.38, 7.421], [7.504, 0.184, 9.435], [9.988, 9.17, 8.435], [6.169, 7.696, 7.021], [6.127, 0.39, 8.586], [6.457, 7.425, 10.211], [5.973, 7.854, 16.024], [9.416, 6.224, 5.664], [9.2, 7.764, 6.158], [10.044, 3.256, 10.389], [3.269, 6.336, 10.444], [3.182, 7.38, 13.055], [10.175, 9.193, 11.314], [1.049, 8.647, 10.632], [8.571, 9.499, 9.112], [10.389, 3.931, 8.96], [5.202, 7.876, 11.174], [7.628, 3.73, 10.665], [8.851, 5.066, 14.228], [0.918, 7.06, 10.872], [8.255, 9.586, 12.968], [9.216, 4.729, 6.317], [3.746, 9.859, 6.784], [6.428, 7.874, 8.644], [5.076, 3.48, 6.155], [2.205, 9.547, 6.243], [0.645, 10.102, 6.088], [0.906, 2.618, 6.418], [0.977, 9.071, 9.055], [0.717, 1.18, 5.616], [5.137, 3.629, 10.756], [3.995, 2.358, 6.684], [5.842, 6.102, 6.723], [2.51, 2.918, 6.292], [4.596, 0.791, 9.067], [4.302, 0.699, 10.649], [0.59, 2.769, 8.038], [10.373, 3.712, 5.741], [2.4, 9.3, 11.217], [10.183, 8.895, 5.392], [6.957, 10.454, 10.936], [3.703, 2.987, 12.838], [6.017, 3.677, 13.474], [9.692, 4.603, 21.535], [7.266, 1.131, 17.314], [6.903, 4.612, 15.019], [0.302, 2.665, 13.287], [0.943, 0.468, 21.828], [6.192, 8.377, 22.924], [2.688, 3.13, 22.927], [6.192, 9.85, 21.535], [6.463, 9.564, 18.67], [8.714, 2.815, 17.352], [6.192, 1.878, 21.342], [1.77, 0.765, 19.096], [9.735, 1.223, 17.821], [4.44, 1.833, 23.3], [0.942, 1.838, 23.3], [4.328, 0.702, 19.603], [6.297, 1.353, 19.085], [9.692, 3.132, 22.927], [2.693, 9.853, 21.541], [9.597, 6.015, 19.024], [6.189, 3.129, 22.926], [0.521, 6.258, 17.323], [0.942, 7.086, 23.3], [9.695, 8.381, 22.929], [3.08, 9.796, 15.061], [2.692, 1.881, 21.341], [4.098, 8.408, 19.504], [4.442, 0.466, 21.826], [4.44, 5.715, 21.82], [8.43, 10.029, 17.892], [6.195, 7.127, 21.338], [4.694, 5.861, 19.619], [7.938, 1.834, 23.298], [1.058, 0.862, 16.894], [2.81, 4.868, 15.665], [3.017, 2.488, 19.255], [7.943, 7.084, 23.294], [0.941, 5.72, 21.824], [5.956, 7.841, 19.346], [0.938, 4.28, 23.353], [10.386, 9.58, 17.063], [7.854, 5.257, 17.004], [5.483, 4.151, 16.473], [4.44, 4.275, 23.348], [1.246, 4.41, 17.089], [0.9, 6.099, 19.852], [9.698, 1.883, 21.343], [2.693, 8.379, 22.927], [1.387, 0.322, 15.068], [4.88, 3.072, 18.89], [6.359, 0.849, 13.396], [7.344, 3.212, 18.812], [7.94, 4.276, 23.349], [6.52, 6.619, 15.073], [9.694, 9.853, 21.54], [8.85, 7.763, 18.267], [2.931, 10.306, 17.002], [6.191, 4.6, 21.535], [2.73, 6.662, 19.268], [8.027, 0.503, 19.748], [4.443, 7.082, 23.293], [2.691, 7.13, 21.34], [9.703, 7.132, 21.341], [0.79, 5.701, 14.19], [7.941, 5.715, 21.822], [1.891, 1.386, 11.369], [2.689, 4.603, 21.538], [7.942, 0.465, 21.827], [4.444, 9.523, 23.352], [7.94, 9.525, 23.352], [0.944, 9.529, 23.357], [6.123, 4.752, 18.424], [0.141, 2.98, 16.123], [2.482, 2.561, 17.236], [3.035, 9.813, 18.788], [4.772, 8.711, 15.484], [7.605, 5.836, 19.641], [0.784, 8.028, 16.756], [2.44, 6.41, 14.431], [5.734, 7.009, 17.492], [4.761, 1.572, 13.611], [9.759, 3.35, 14.467], [1.705, 2.945, 12.246], [3.864, 3.292, 16.026], [4.182, 1.67, 15.313], [3.591, 0.13, 13.112], [2.073, 7.993, 15.411], [10.032, 4.141, 18.353], [1.959, 8.21, 18.319], [8.305, 7.072, 16.583], [2.514, 4.562, 18.681], [7.366, 8.694, 16.324]]}, "run_times": ["melt and quench of 2 cells with the learned potential PET-MAD, 64 runs (164 atoms): 2,658 to 6,344 s each on 4 vCPUs (AMD EPYC, Intel Xeon).", "r²SCAN relaxation, 128 runs (164 atoms): 89 to 1,094 s each on 16 vCPUs (AMD EPYC, Intel Xeon).", "HSE06 single point, 4 runs (164 atoms): 358 to 728 s each on 16 vCPUs (AMD EPYC, Intel Xeon)."]}